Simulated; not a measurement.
{"formula": "SrF2", "space_group": "Fm-3m", "property": "an insulator's quasiparticle gap, as photoemission measures it", "method": {"name": "G₀W₀, starting from the crystal as relaxed in r²SCAN", "program": "dft", "settings": {"start": "HSE06"}, "as_run": ["G₀W₀ from HSE06, by the DFT code, on the structure that r²SCAN relaxed in the DFT code, with the screening's full dependence on frequency and without spin–orbit coupling or phonons."], "by_quantity": ["band gap, least direct gap: G₀W₀ from HSE06"], "in_general": "One step of many-body perturbation theory corrects a starting functional's band edges for screened exchange and correlation. Excitons, phonons and spin–orbit coupling, which usually lower absorption edges, are left out. Started from r²SCAN it averaged 0.1 eV above 24 simple solids' measured gaps, and started from HSE06 0.3, scattering by 0.2. From r²SCAN, shallow filled d levels left gaps too narrow, by 1.4 eV in CuCl and 0.5 in ZnO, probably partly because our basis is incomplete. The DFT code calculates the quasiparticle levels. Our own scripts extrapolate them in plane waves and k-points, interpolate the corrections onto the crystal's denser bands, and for heavy atoms may estimate spin–orbit coupling from its effect in r²SCAN."}, "notes": ["G₀W₀ from HSE06, by the DFT code, on the structure that r²SCAN relaxed in the DFT code, with the screening's full dependence on frequency and without spin–orbit coupling or phonons."], "values": {"band_gap_by_G₀W₀_from_HSE06_in_eV": 11.68, "least_direct_gap_by_G₀W₀_from_HSE06_in_eV": 11.78, "excess_of_the_least_direct_gap_over_the_band_gap_by_G₀W₀_from_HSE06_in_eV": 0.11}, "structure": {"cell": {"a": 5.791}, "sites": [["Sr", "4a", 0, 0, 0], ["F", "8c", 0.25, 0.25, 0.25]], "relaxed_in": "r²SCAN", "starting_structure": "a measured one from the Crystallography Open Database"}, "notes_on_the_results": {"notes": ["Band gap by G₀W₀: 11.68 eV, indirect, from X to Γ. The least direct gap is 11.78 eV, at Γ.", "In HSE06, G₀W₀'s two edge states lie 9.02 eV apart. With bare exact exchange in place of HSE06's exchange and correlation they would lie 18.7 eV apart, so screening takes back 7.1 eV. The quasiparticles' weights Z are 0.83 at the top and 0.91 at the bottom.", "Convergence: 128 k-points, with the screening and the empty bands cut off at 100 eV, give an unconverged 10.86 eV. Extrapolating the mesh, from 64 and 128 points, changes that by −0.01 eV. Extrapolating the basis, by runs with harder PAW files and cutoffs of up to 600 eV on a coarser mesh, from r²SCAN, changes it by +0.83 eV. The numerical error is about ±0.09 eV, mostly from the basis.", "Spin–orbit coupling changes r²SCAN's gap by under 0.02 eV."], "on_the_method": {"caveats": ["The numerical error is about ±0.09 eV, mostly from the basis."], "uncertainty_of_the_calculation": {"band gap": "0.09 eV"}}}, "run_times": {"this_calculation": ["G₀W₀@HSE06 quasiparticle energies with their ground state, 2 runs (3 atoms, 122 bands, 100 eV screening cutoff): 20 s (4×4×4 k-mesh) and 47 s (128 k-points) on 4 vCPUs (Intel Xeon).", "G₀W₀@r²SCAN quasiparticle energies with their ground state, 4 runs (3 atoms, 2×2×2 k-mesh): from 2 s (122 bands, 100 eV screening cutoff) to 5.2 min (1,632 bands, 600 eV screening cutoff) on 4 vCPUs (Intel Xeon), summing to 6.6 min.", "r²SCAN+SOC single point with band energies (3 atoms, 6×6×6 k-mesh, with a search for the band edges over many further k-points): 10 s on 4 vCPUs (Intel Xeon).", "Together these used 31 vCPU-minutes."]}}